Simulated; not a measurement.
{"formula": "Tl3Sc2PuS6", "space_group": "C2/m", "property": "magnetic ground state among collinear orders", "method": {"name": "r²SCAN", "program": "dft", "known_error": "On compounds of Ce, Yb and the actinides in our tests, it told rightly whether a magnet has a net moment or is an antiferromagnet in 29 of 41, and gave moments to 30 of 43 that have no magnetic order."}, "notes": ["The moments are spins alone, and a site's is that within a sphere whose radius is about 0.4 of its atom's shortest bond.", "The values with spin–orbit coupling rest on a further run, with no atom moved and the spins started along c. All the others leave it out. A small change in an actinide's spin doesn't show that the coupling matters little.", "A partly filled 5f shell has several states in r²SCAN, and a calculation can end in one that is up to 0.1 eV per atom above the lowest, with another gap and another ranking of the magnetic orders.", "The moments on plutonium are the spins alone, without the orbital moment, which opposes the spin and is usually as large or larger. The real moments on plutonium, and their order, may be quite different, or they may vanish. With five 5f electrons plutonium's real moment is about 1 μB at most, and with six it is zero, so a larger spin here doesn't mean a larger real moment.", "r²SCAN puts the filled 5f levels of plutonium too high and the empty ones too low, so the real gap may be much wider than r²SCAN's.", "With spin–orbit coupling a gap in r²SCAN is usually too narrow, so it needn't be nearer the real one than the gap without."], "caution": "Some of these results are doubtful; see the notes after them.", "values": {"magnetic_order": "antiferromagnetic", "kind_of_order_is_decided_in_this_method": false, "net_moment_μB_per_formula_unit": 0.0, "site_moments_μB": {"Pu": [4.69, -4.69]}, "with_spin_orbit": {"sizes_of_spin_moments_μB": {"Pu": 4.49}}, "without_it_on_the_same_k_points": {"sizes_of_spin_moments_μB": {"Pu": 4.69}}, "list_of_orders": [{"order": "spins opposed in all of the Pu–Pu pairs at 6.76 Å, none at 6.80 Å and all at 7.78 Å", "energy_meV_per_magnetic_atom": -0.9}, {"order": "spins opposed in half of the Pu–Pu pairs at 6.76 Å, all at 6.80 Å and all at 7.78 Å", "energy_meV_per_magnetic_atom": -0.4}, {"order": "spins opposed in none of the Pu–Pu pairs at 6.76 Å, none at 6.80 Å and all at 7.78 Å", "energy_meV_per_magnetic_atom": -0.3}, {"order": "the ground state's order (spins opposed in half of the Pu–Pu pairs at 6.76 Å, all at 6.80 Å and none at 7.78 Å)", "energy_meV_per_magnetic_atom": -0.3}, {"order": "parallel spins", "energy_meV_per_magnetic_atom": 0}]}, "structure": {"cell": {"a": 6.797, "b": 11.695, "c": 7.78, "beta": 106.75}, "sites": [["Tl", "2a", 0, 0, 0], ["Tl", "4g", 0, 0.3361, 0], ["Sc", "4h", 0, 0.1664, 0.5], ["Pu", "2d", 0, 0.5, 0.5], ["S", "4i", 0.211, 0, 0.6896], ["S", "8j", 0.2403, 0.3243, 0.6933]], "relaxed_in": "r²SCAN", "starting_structure": "a calculated one from the Alexandria database"}, "ground_state": {"method": "r²SCAN", "program": "dft", "energy_above_hull_meV_per_atom": 11}, "notes_on_the_results": {"notes": ["By their coarse meshes of k-points, the list's energies can be several meV off.", "The lowest orders that were compared lie within 1 meV per magnetic atom of each other, so in this method the crystal would order only below about 10 K, if at all, unless other pairs of spins couple more strongly.", "The magnetic order is undecided, since the lowest states are too close to rank with confidence. One of them has a net moment of 5.0 μB per formula unit, and the values are for another. Spins are opposed in half of the Pu–Pu pairs at 6.76 Å and in all at 6.80 Å. The spins form alternating (110) layers, 5.7 Å apart. With its spins parallel, the net moment is 5.00 μB per formula unit, which counts the spin outside the spheres too.", "This is the lowest state found from six collinear starts. The list's distances and energies, per Pu, are from rougher runs with fewer k-points, on the structure relaxed from parallel spins. With the full k-points, and relaxed only where that promised a gain, this state lies 0.6 meV per Pu below parallel spins. Relaxing this order promised next to no gain, so its structure is the one to which the parallel start relaxed. The order that is lowest in the list has no final run to set against this one, so the pattern of the opposed spins is in doubt. The gap depends on the order: in r²SCAN and on the same k-points, another state, with a net moment of 5.0 μB per formula unit, has a gap that is 0.12 eV narrower. The list leaves out further states, from 0.0 up."]}}